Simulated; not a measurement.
{"formula": "CsInVCl6", "space_group": "P312", "property": "band gap", "method": {"name": "HSE06, without phonons or spin–orbit coupling", "program": "dft", "known_error": "In our tests on 44 magnetic insulators of 3d metals, HSE06 missed the measured gap, mostly an edge of absorption, by 0.7 eV on average, and was usually too wide."}, "notes": ["Whether the gap is direct is judged in the zone of the magnetic cell, which is twice as large as the crystal's primitive cell and folds its bands.", "Excitations within a partly filled d shell can absorb light far below this gap.", "HSE06 with spin–orbit coupling isn't set up here for magnets.", "Spin–orbit coupling, which is left out, may change this gap.", "The remaining notes are on the crystal's structure and ground state.", "r²SCAN+U+rVV10 can choose the wrong magnetic order, or give one to a crystal that really has none."], "structure": {"cell": {"a": 6.481, "c": 7.801}, "sites": [["Cs", "1a", 0, 0, 0], ["In", "1d", "1/3", "2/3", 0.5], ["V", "1f", "2/3", "1/3", 0.5], ["Cl", "6l", 0.3673, 0.0048, 0.3169]], "relaxed_in": "r²SCAN+U+rVV10 (U = 1 eV on V)", "starting_structure": "a calculated one from the Alexandria database"}, "values": {"band_gap_eV": 2.95, "gap_type": "direct", "least_direct_gap_eV": 2.95, "band_gap_with_spin_orbit_eV": null, "sizes_of_the_largest_moments_within_atomic_spheres_μB": {"V": 2.49}}, "ground_state": {"method": "r²SCAN+U+rVV10", "program": "dft", "energy_above_hull_meV_per_atom": 30, "band_gap_eV": 2.19, "magnetic_order": "antiferromagnetic"}, "run_times": {"this_property": ["HSE06 single point with band energies (18 atoms, 12 k-points, bands at 4 k-points, spin-polarised): 43 s on 32 vCPUs (Intel Xeon)."]}}